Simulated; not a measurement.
{"formula": "La3AuO6", "space_group": "P2/m", "property": "Seebeck coefficient against doping and temperature", "of": {"carriers": "holes"}, "method": {"name": "Boltzmann equation at a constant relaxation time, on r²SCAN's bands with spin–orbit coupling", "program": "The DFT code and BoltzTraP2 26.3.1", "known_error": "In our only tests with gaps over 1 eV in r²SCAN, on three oxides and TiCoSb, whose gaps reach 2.2 eV, it fell short of all 14 measured coefficients, typically by a third."}, "notes": ["BoltzTraP2 interpolated the bands from 197 k-points that symmetry leaves distinct, and misses further points near the edges by about 1 meV.", "Each mass is that of one parabolic band with as many holes and the same conductivity or Seebeck coefficient.", "The values without an axis are for grains of all orientations side by side. In so low a symmetry the axes are the conductivity's principal ones, which are found anew at each doping and temperature.", "While one sign of carrier conducts, the coefficient depends on how the relaxation time changes with energy, and not on its length. The second set of values has scattering in proportion to the density of states, which in doped crystals missed measurements by more, nearly always falling short, and sometimes had the wrong sign.", "The highest power factor is sought among the dopings of 10¹⁷ to 10²¹ per cm³ that give the coefficient the carriers' own sign, and leave the Fermi level within 0.5 eV of the gap.", "Doping only moves the Fermi level in the static crystal's bands, which is crude at 10²¹ per cm³. Phonon drag and polarons are left out, and whether the crystal can be so doped or so heated isn't calculated.", "The remaining notes are on the crystal's structure and ground state.", "In our tests on compounds of Rh, Ir, Pd, Pt or Au with oxygen or a halogen, the gap in r²SCAN was typically 30 to 50% narrower than HSE06's, which may itself be too wide."], "values": {"net_doping_per_cm3": [1e+18, 1e+19, 1e+20, 1e+21], "seebeck_coefficient_microvolt_per_K": {"300 K": [653, 456, 267, 102], "600 K": [739, 541, 343, 151], "900 K": [775, 576, 378, 181]}, "seebeck_coefficient_with_scattering_by_density_of_states_microvolt_per_K": {"300 K": [552, 356, 176, 65], "600 K": [671, 473, 278, 104], "900 K": [724, 525, 328, 137]}, "seebeck_coefficient_by_axis_microvolt_per_K": {"best conducting": {"300 K": [652, 454, 265, 102], "600 K": [737, 539, 341, 149], "900 K": [771, 573, 374, 176]}, "second": {"300 K": [667, 470, 278, 101], "600 K": [740, 542, 344, 148], "900 K": [773, 575, 376, 178]}, "third": {"300 K": [604, 407, 220, 106], "600 K": [743, 545, 351, 184], "900 K": [802, 604, 407, 217]}}, "conductivity_over_relaxation_time_1e18_per_ohm_m_s": {"300 K": [0.012, 0.12, 1.2, 11], "600 K": [0.0098, 0.097, 0.96, 8.5], "900 K": [0.0074, 0.074, 0.73, 6.5]}, "conductivity_over_relaxation_time_by_axis_1e18_per_ohm_m_s": {"best conducting": {"300 K": [0.018, 0.18, 1.7, 15], "600 K": [0.014, 0.14, 1.4, 12], "900 K": [0.01, 0.1, 1.0, 9.1]}, "second": {"300 K": [0.015, 0.15, 1.5, 15], "600 K": [0.013, 0.13, 1.3, 11], "900 K": [0.0097, 0.097, 0.96, 8.5]}, "third": {"300 K": [0.0039, 0.039, 0.35, 2.1], "600 K": [0.0025, 0.025, 0.24, 2.1], "900 K": [0.0021, 0.021, 0.2, 1.9]}}, "fermi_level_below_the_valence_band_top_eV": {"300 K": [-0.12, -0.06, 0.0, 0.09], "600 K": [-0.32, -0.2, -0.08, 0.06], "900 K": [-0.54, -0.36, -0.18, 0.02]}, "conductivity_mass_in_electron_masses": {"300 K": [2.3, 2.3, 2.3, 2.7], "600 K": [2.9, 2.9, 2.9, 3.3], "900 K": [3.8, 3.8, 3.9, 4.3]}, "seebeck_mass_in_electron_masses": {"300 K": [3.4, 3.5, 3.6, 3.7], "600 K": [3.3, 3.3, 3.3, 3.1], "900 K": [2.9, 2.9, 2.9, 2.7]}, "highest_power_factor_over_relaxation_time_1e10_W_per_m_K2_s": {"300 K": 13, "600 K": 20, "900 K": 21}, "doping_at_that_power_factor_per_cm3": {"300 K": 5e+20, "600 K": 7e+20, "900 K": 9e+20}, "seebeck_coefficient_at_that_power_factor_microvolt_per_K": {"300 K": 149, "600 K": 180, "900 K": 191}, "gap_of_these_bands_eV": 2.16}, "structure": {"cell": {"a": 3.993, "b": 5.75, "c": 6.979, "beta": 104.16}, "sites": [["La", "1a", 0, 0, 0], ["La", "2n", 0.3859, 0.5, 0.726], ["Au", "1c", 0, 0, 0.5], ["O", "2j", 0.5, 0.2537, 0], ["O", "4o", 0.1378, 0.2494, 0.3336]], "relaxed_in": "r²SCAN", "starting_structure": "a guess, made by putting other elements into another crystal's structure, and relaxing or resizing it with learned potentials"}, "ground_state": {"method": "r²SCAN", "program": "dft", "energy_above_hull_meV_per_atom": 0, "magnetic_order": "none"}, "notes_on_the_results": {"notes": ["The bands have a gap of 2.16 eV, against a gap of 2.19 eV without spin–orbit coupling. r²SCAN puts empty f bands too low and filled ones too high, so these results would be unreliable if the narrow f bands of La lay near a band edge, which this calculation doesn't tell.", "Within 0.3 eV of their top, the valence bands have maxima at the zone-boundary point k = (0.5, 0.5, −0.5) (one valley), at the zone-boundary point k = (0, 0.5, 0.5) (one valley, 0.04 eV lower) and at the zone-boundary point k = (0.5, 0, 0) (one valley, 0.17 eV lower). Here k is in the reciprocal axes of the conventional cell. Valleys with a barrier of under 15 meV between them count as one."]}, "run_times": {"this_property": ["r²SCAN+SOC single point with band energies, 2 runs (10 atoms, 60 k-points): 13 s (bands at 86 k-points) and 15 s (bands at 143 k-points) on 16 vCPUs (AMD EPYC).", "BoltzTraP2, band interpolation and Boltzmann transport (10 atoms, 8 bands, 197 irreducible k-points): 4 s on 4 vCPUs (Intel Xeon).", "BoltzTraP2, band interpolation and search for valleys (10 atoms, 8 bands, 197 irreducible k-points): 2 s on 4 vCPUs (AMD EPYC).", "Together these used 7.9 vCPU-minutes."]}}